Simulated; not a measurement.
{"formula": "Ti6In2Si", "space_group": "P-62m", "property": "plasma frequency and Fermi velocity", "method": {"name": "r²SCAN", "program": "The DFT code and BoltzTraP2 26.3.1", "known_error": "In our tests on 28 metals, its plasma frequencies missed the measured ones by 13% in the median and were mostly too high, most of all in the magnets Fe and FeSn, at 1.7 and 2.6 times the measured."}, "notes": ["BoltzTraP2 interpolated the bands from 298 irreducible k-points. The sums over the Fermi surface are at 300 K, without spin–orbit coupling, averaged over magnetic domains. The plasma frequency is Drude's, unscreened. All electrons are taken to have one mean free path λ, which isn't calculated. Correlations that make electrons heavier are left out.", "These are the figures of the magnetic order that is given, and can change much with that order.", "The remaining notes are on the crystal's structure and ground state.", "r²SCAN can give a metal moments that are too large, or that the real one lacks, and can choose the wrong order."], "caution": "The crystal's structure or ground state is in some doubt; see the notes after the results.", "structure": {"cell": {"a": 7.546, "c": 3.302}, "sites": [["Ti", "3f", 0.2529, 0, 0], ["Ti", "3g", 0.6383, 0, 0.5], ["In", "2c", "1/3", "2/3", 0], ["Si", "1b", 0, 0, 0.5]], "relaxed_in": "r²SCAN", "starting_structure": "a calculated one from the Alexandria database"}, "values": {"plasma_frequency_eV": 1.69, "rms_fermi_velocity_1e5_m_per_s": 1.7, "resistivity_times_mean_free_path_1e-16_ohm_m2": 31.9, "lowest_plasma_frequency_eV": 1.28, "highest_plasma_frequency_eV": 2.29, "resistivity_times_mean_free_path_along_best_axis_1e-16_ohm_m2": 18.4, "resistivity_times_mean_free_path_along_worst_axis_1e-16_ohm_m2": 50.6}, "ground_state": {"method": "r²SCAN", "program": "dft", "energy_above_hull_meV_per_atom": 44, "magnetic_order": "antiferromagnetic"}, "notes_on_the_results": {"notes": ["The plasma frequency is 1.28 eV in the ab plane and 2.29 along c, with a root mean square of 1.69. On their own k-mesh, these sums have 0.68 states per eV and atom at the Fermi level.", "The resistivity times λ is 50.6 × 10⁻¹⁶ Ω m² in the ab plane and 18.4 along c, with a harmonic mean of 31.9.", "The remaining notes are on the crystal's structure and ground state.", "In its magnetic order, a distortion strains the crystal by up to 0.3%, which is averaged out in the structure that is given."]}, "run_times": {"this_property": ["r²SCAN single point with band energies, 5 runs (18 atoms, 300 k-points, spin-polarised): from 1.7 min (bands at 129 k-points) to 3.2 min (bands at 320 k-points) on 16 vCPUs (AMD EPYC), summing to 13 min.", "BoltzTraP2, band interpolation and Boltzmann transport, 3 runs (18 atoms, 20 bands): from 4 s (129 irreducible k-points) to 6 s (298 irreducible k-points) on 4 vCPUs (AMD EPYC), summing to 15 s.", "Together these used 3.4 vCPU-hours."]}}